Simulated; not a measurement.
{"material": "amorphous SiO₂/largely crystalline HfO₂ with an oxide layer of 50% Sc and 50% Sr", "family": "dipole layers between amorphous silica and largely crystalline hafnia", "design": {"dopant": "Sr", "codopant": "Sc", "share": 50}, "added_cations_1e14_per_cm2": {"Sc": 3.63, "Sr": 3.63}, "method": "Learned potentials made this structure. NEP89 quenched the two films, and PET-MAD relaxed them, and then, with every mass set to 25 u, melted the middle of the stack at 5000 K, held it at 3200 K for 4.5 ps, cooled it to 1400 K in 9 ps and then to 100 K, and relaxed it. r²SCAN at 500 eV (PAW, Γ point, dipole correction) then relaxed it for up to 12 steps, towards 0.12 eV/Å. Atoms tagged 0 stayed where the potentials put them, and those tagged 2 moved as one body. The undoped stacks' and crystalline oxides' values were calculated beforehand in the DFT code, with the same PAW files. A threshold shift is the vacuum step of a blank, which is the same stack with a layer of HfO₂, less this stack's.", "check_against_measurements": "This method missed its check: for six elements, differences between mean shifts were 0.32 V off, where 0.25 was allowed and predicting no change gives 0.44. That supports a large change's direction, and not its size. The other quantities are unchecked. Measured with Sc alone, in other stacks: −0.05 V for a whole film of its oxide, with fixed charge taken out (Adachi et al., ECS Transactions 11(4), 157, 2007). Measured with Sr alone, in other stacks: the most negative of five caps of unknown dose (Kirsch et al., Applied Physics Letters, 2008), whose shifts were 0.25 to 0.6 V in size (Sivasubramani et al., VLSI Symposium 2007).", "limits": "There is no silicon channel, gate metal or fixed charge, and the layer was put at the interface by hand. The potentials have no explicit long-range electrostatics. PET-MAD's energies favour large dipoles more than r²SCAN's do, so it probably exaggerates differences between layers. The slab's free faces can set its gap. The melt's height is fixed by an assumed volume for each oxide, which the added thickness mostly repeats.", "note": "This is one small glass. Its step scatters from glass to glass by 0.6 to 1.2 V, depending on the layer, so only the mean of many is a prediction. A state's shares are as the DFT code divides it among the atoms, and another division would give other shares.", "zero_of_the_shifts": "The blank only adds HfO₂ to HfO₂, which should shift nothing, yet its vacuum step lies 0.26 ± 0.05 V from that of the stack with no layer, for an unknown cause. So the zero of these shifts is unsure by about that much, and those from the blank were mostly more negative than the measured ones.", "threshold_shift_of_all_cells_V": {"mean": -0.715, "standard_error": 0.079, "cells": 128, "mean_from_the_stack_with_no_layer": -0.45}, "r2SCAN": {"vacuum_step_hafnia_less_silica_eV": -1.089, "slab_gap_eV": 4.239, "highest_filled_state_shares": {"O": 0.96, "Si": 0.0, "Hf": 0.04, "Sr": 0.0, "Sc": 0.0}, "lowest_empty_state_shares": {"O": 0.37, "Si": 0.0, "Hf": 0.4, "Sr": 0.01, "Sc": 0.21}, "threshold_shift_V": -0.914, "largest_force_left_eV_per_angstrom": 0.09, "dopants": {"Sc": {"effective_coordination_number": 4.61, "oxygen_bond_angstrom": 2.056, "share_of_its_oxygens_on_Si": 0.25, "share_of_its_oxygens_on_Hf": 0.62}, "Sr": {"effective_coordination_number": 6.19, "oxygen_bond_angstrom": 2.572, "share_of_its_oxygens_on_Si": 0.43, "share_of_its_oxygens_on_Hf": 0.64}}, "Si_O_Si_bridges": 42, "oxygens_on_one_Si": 12, "O_O_bonds": 0}, "structure_from_the_learned_potentials": {"cell_angstrom": [10.5, 10.5, 30.0], "elements": "O O Si O Si Si Si O O O O Si O O O O O O O Si O Si O Si O Si Si O O Si O Si O O O O O Si O O Si O Si Si O O Si O O O O Si Si O O O Si O Si O O O O O O O O Si O Si Si O Hf O O Hf O Hf O O Hf O Hf O O O O O Hf Hf O O Hf O O O O Hf O O Hf O O O O O O O Hf Hf O O O O Hf O Hf O Hf Hf O O Hf Hf Hf O O Hf O O Hf O Hf O O O O Hf O Hf O O O O O O Sr Sc O Sr O O Sr O O Sr Sc O O Sc Sc O", "tags": "011100011011011010010101011011011011110001000101111110110001100010011101221111111222212112211211212112111122122121222221122211212222211122112121111111111111111111", "positions_angstrom": [[1.367, 3.552, 9.503], [1.911, 5.04, 11.735], [6.793, 5.006, 10.045], [5.302, 5.178, 13.683], [2.68, 0.043, 7.708], [1.785, 3.06, 8.007], [7.221, 2.867, 6.392], [5.661, 0.369, 15.787], [8.92, 8.919, 11.486], [1.906, 1.447, 7.94], [6.271, 9.447, 11.742], [4.666, 9.618, 12.061], [5.672, 4.278, 9.095], [4.405, 9.51, 13.613], [6.481, 7.517, 13.58], [3.459, 10.0, 9.054], [3.728, 2.29, 13.457], [0.466, 3.497, 7.081], [2.461, 7.602, 9.033], [2.131, 2.176, 13.71], [6.526, 1.433, 5.99], [0.372, 5.637, 15.436], [8.234, 2.994, 7.744], [7.64, 9.848, 11.005], [9.153, 5.465, 7.014], [6.336, 6.092, 12.844], [7.422, 1.685, 12.588], [6.089, 9.77, 7.224], [8.047, 0.864, 11.356], [6.847, 1.314, 15.292], [8.081, 5.749, 9.332], [0.051, 8.719, 11.293], [1.441, 2.529, 12.24], [5.876, 3.805, 6.604], [4.196, 0.572, 11.491], [0.285, 7.114, 11.421], [6.118, 5.992, 11.197], [2.037, 3.541, 11.049], [10.291, 7.312, 8.327], [7.688, 7.738, 7.802], [4.943, 3.433, 7.915], [10.217, 9.775, 14.924], [8.811, 6.591, 8.135], [9.366, 3.856, 6.861], [3.839, 0.305, 6.56], [3.842, 8.5, 11.193], [5.399, 0.698, 6.956], [3.622, 3.1, 10.96], [9.957, 4.629, 11.756], [7.868, 5.446, 13.06], [1.843, 7.013, 20.262], [0.526, 5.737, 12.223], [8.485, 4.206, 12.2], [5.242, 8.067, 9.014], [7.586, 3.884, 10.903], [1.824, 0.626, 14.23], [3.756, 8.474, 9.586], [8.5, 3.417, 5.472], [6.584, 8.789, 8.392], [5.981, 2.32, 12.203], [3.258, 0.085, 18.996], [1.533, 9.385, 7.411], [3.312, 3.668, 7.705], [7.314, 9.8, 9.44], [8.107, 1.211, 16.3], [0.505, 9.265, 9.804], [5.182, 1.82, 8.147], [1.116, 9.619, 14.171], [8.506, 2.816, 13.017], [4.406, 2.085, 11.992], [1.046, 8.33, 8.59], [0.852, 9.328, 12.562], [8.352, 9.667, 22.994], [4.854, 0.602, 24.521], [0.072, 6.909, 16.454], [2.779, 7.249, 16.403], [6.948, 5.519, 16.581], [8.033, 1.684, 18.258], [8.287, 9.695, 20.907], [5.239, 1.772, 20.276], [10.127, 10.312, 20.19], [10.099, 5.535, 22.712], [1.347, 4.416, 22.998], [3.102, 0.279, 22.709], [3.1, 5.526, 22.703], [2.092, 8.584, 14.983], [10.102, 0.284, 22.701], [4.266, 5.716, 16.616], [5.562, 4.461, 15.517], [6.602, 7.002, 24.094], [1.35, 0.601, 24.522], [9.888, 4.466, 15.936], [2.612, 1.86, 19.503], [1.347, 3.043, 24.472], [7.351, 8.437, 16.179], [9.555, 0.284, 18.333], [4.846, 3.044, 24.476], [10.109, 3.577, 20.235], [3.099, 3.0, 22.516], [4.933, 4.64, 20.847], [6.41, 0.154, 20.424], [8.349, 5.855, 24.528], [9.864, 8.436, 19.21], [1.984, 5.474, 15.53], [1.376, 4.351, 20.756], [8.286, 4.359, 20.903], [10.1, 8.258, 22.515], [6.6, 8.256, 22.511], [6.433, 3.374, 20.372], [10.101, 7.005, 24.1], [4.851, 5.853, 24.517], [6.852, 10.452, 18.515], [10.102, 3.008, 22.514], [4.276, 3.083, 16.208], [3.102, 7.0, 24.091], [3.101, 8.252, 22.507], [10.102, 1.751, 24.096], [6.602, 0.283, 22.704], [6.602, 1.749, 24.099], [2.674, 3.887, 16.86], [7.943, 1.738, 20.313], [8.352, 0.601, 24.522], [1.351, 9.666, 22.993], [3.101, 1.749, 24.1], [0.619, 6.979, 18.645], [7.233, 7.532, 18.741], [8.35, 8.296, 24.467], [3.173, 5.419, 19.933], [4.85, 8.294, 24.465], [8.353, 3.043, 24.469], [4.85, 4.411, 22.997], [6.602, 5.531, 22.706], [8.351, 4.418, 22.999], [1.408, 9.646, 20.819], [2.132, 8.338, 17.976], [9.761, 5.505, 19.07], [1.353, 8.295, 24.466], [4.852, 9.665, 22.993], [3.409, 3.633, 18.908], [3.115, 8.714, 19.96], [1.353, 5.854, 24.523], [1.944, 2.062, 17.601], [6.596, 3.004, 22.518], [0.192, 6.066, 13.821], [4.855, 9.479, 20.863], [0.664, 1.72, 20.156], [3.434, 0.254, 16.482], [5.766, 8.955, 14.94], [4.268, 7.045, 19.257], [8.819, 7.856, 14.338], [1.689, 3.012, 15.0], [2.083, 5.6, 18.066], [8.271, 7.044, 20.764], [6.669, 2.884, 15.082], [7.291, 0.649, 13.842], [10.456, 1.608, 16.044], [8.608, 4.752, 17.524], [4.534, 8.288, 16.396], [9.583, 3.034, 18.302], [8.194, 9.014, 17.861], [5.787, 7.011, 17.528], [7.006, 3.489, 18.421]]}, "structure_after_r2SCAN": {"cell_angstrom": [10.5, 10.5, 30.0], "elements": "O O Si O Si Si Si O O O O Si O O O O O O O Si O Si O Si O Si Si O O Si O Si O O O O O Si O O Si O Si Si O O Si O O O O Si Si O O O Si O Si O O O O O O O O Si O Si Si O Hf O O Hf O Hf O O Hf O Hf O O O O O Hf Hf O O Hf O O O O Hf O O Hf O O O O O O O Hf Hf O O O O Hf O Hf O Hf Hf O O Hf Hf Hf O O Hf O O Hf O Hf O O O O Hf O Hf O O O O O O Sr Sc O Sr O O Sr O O Sr Sc O O Sc Sc O", "tags": "011100011011011010010101011011011011110001000101111110110001100010011101221111111222212112211211212112111122122121222221122211212222211122112121111111111111111111", "positions_angstrom": [[1.367, 3.552, 9.503], [1.876, 5.045, 11.711], [6.79, 4.997, 10.033], [5.192, 5.158, 13.651], [2.68, 0.043, 7.708], [1.785, 3.06, 8.007], [7.221, 2.867, 6.392], [5.469, 0.322, 15.588], [8.884, 8.921, 11.479], [1.906, 1.447, 7.94], [6.247, 9.468, 11.737], [4.636, 9.613, 12.05], [5.672, 4.278, 9.095], [4.3, 9.442, 13.574], [6.385, 7.484, 13.512], [3.459, 10.0, 9.054], [3.686, 2.326, 13.402], [0.466, 3.497, 7.081], [2.461, 7.602, 9.033], [2.084, 2.165, 13.624], [6.526, 1.433, 5.99], [0.113, 5.624, 15.26], [8.234, 2.994, 7.744], [7.613, 9.863, 11.0], [9.153, 5.465, 7.014], [6.261, 6.045, 12.821], [7.387, 1.714, 12.494], [6.089, 9.77, 7.224], [8.041, 0.886, 11.284], [6.655, 1.267, 15.126], [8.081, 5.749, 9.332], [0.01, 8.7, 11.252], [1.41, 2.503, 12.154], [5.876, 3.805, 6.604], [4.172, 0.572, 11.48], [0.235, 7.094, 11.281], [6.075, 5.952, 11.171], [2.027, 3.548, 11.025], [10.291, 7.312, 8.327], [7.688, 7.738, 7.802], [4.943, 3.433, 7.915], [10.163, 9.887, 14.815], [8.811, 6.591, 8.135], [9.366, 3.856, 6.861], [3.839, 0.305, 6.56], [3.833, 8.486, 11.181], [5.399, 0.698, 6.956], [3.606, 3.11, 10.909], [9.919, 4.609, 11.673], [7.794, 5.401, 13.027], [1.371, 7.074, 20.08], [0.464, 5.74, 12.121], [8.458, 4.196, 12.163], [5.242, 8.067, 9.014], [7.587, 3.855, 10.853], [1.838, 0.605, 14.118], [3.756, 8.474, 9.586], [8.5, 3.417, 5.472], [6.584, 8.789, 8.392], [5.952, 2.36, 12.112], [2.84, 0.102, 18.836], [1.533, 9.385, 7.411], [3.312, 3.668, 7.705], [7.314, 9.8, 9.44], [7.888, 1.192, 16.158], [0.505, 9.265, 9.804], [5.182, 1.82, 8.147], [1.062, 9.64, 14.1], [8.481, 2.809, 12.988], [4.38, 2.098, 11.945], [1.046, 8.33, 8.59], [0.814, 9.281, 12.514], [7.875, 9.743, 22.769], [4.377, 0.678, 24.296], [-0.374, 6.83, 16.278], [2.553, 7.227, 16.354], [6.652, 5.577, 16.476], [7.616, 1.781, 18.054], [7.822, 9.773, 20.678], [4.751, 1.833, 20.074], [9.689, 10.386, 20.031], [9.622, 5.611, 22.487], [0.87, 4.492, 22.773], [2.625, 0.355, 22.484], [2.623, 5.602, 22.478], [1.949, 8.541, 14.914], [9.625, 0.36, 22.476], [3.95, 5.577, 16.581], [5.335, 4.394, 15.48], [6.124, 7.078, 23.869], [0.872, 0.677, 24.297], [9.678, 4.386, 15.693], [2.191, 1.871, 19.362], [0.87, 3.119, 24.247], [7.34, 8.635, 15.935], [9.13, 0.374, 18.216], [4.369, 3.12, 24.251], [9.648, 3.636, 20.048], [2.622, 3.076, 22.291], [4.487, 4.716, 20.641], [5.947, 0.218, 20.192], [7.872, 5.93, 24.303], [9.468, 8.505, 19.012], [1.721, 5.509, 15.418], [0.891, 4.439, 20.58], [7.816, 4.438, 20.678], [9.623, 8.333, 22.29], [6.123, 8.332, 22.286], [5.97, 3.432, 20.139], [9.624, 7.081, 23.875], [4.374, 5.929, 24.292], [6.396, 10.584, 18.288], [9.625, 3.084, 22.289], [4.034, 3.001, 16.186], [2.625, 7.075, 23.866], [2.624, 8.328, 22.282], [9.625, 1.827, 23.871], [6.125, 0.359, 22.479], [6.125, 1.825, 23.874], [2.414, 3.893, 16.732], [7.459, 1.826, 20.108], [7.875, 0.677, 24.297], [0.874, 9.742, 22.768], [2.624, 1.825, 23.875], [0.21, 7.053, 18.429], [6.799, 7.676, 18.613], [7.873, 8.372, 24.242], [2.674, 5.441, 19.814], [4.373, 8.37, 24.24], [7.876, 3.119, 24.244], [4.373, 4.487, 22.772], [6.125, 5.606, 22.481], [7.874, 4.494, 22.774], [0.975, 9.716, 20.62], [1.758, 8.365, 17.803], [9.361, 5.572, 18.88], [0.876, 8.371, 24.241], [4.375, 9.741, 22.768], [2.954, 3.666, 18.809], [2.666, 8.762, 19.804], [0.876, 5.93, 24.298], [1.602, 2.078, 17.45], [6.119, 3.08, 22.293], [0.034, 6.12, 13.673], [4.408, 9.529, 20.654], [0.23, 1.789, 20.003], [3.287, 0.368, 16.393], [5.609, 8.828, 14.922], [3.825, 7.049, 19.118], [8.74, 8.017, 14.179], [1.561, 3.01, 14.871], [1.704, 5.653, 17.91], [7.909, 7.108, 20.564], [6.44, 2.85, 14.971], [7.205, 0.656, 13.708], [10.203, 1.674, 15.864], [8.377, 4.83, 17.252], [4.365, 8.173, 16.397], [9.18, 3.111, 18.112], [7.812, 9.142, 17.72], [5.347, 6.856, 17.645], [6.56, 3.55, 18.193]]}, "run_times": ["melt and quench of 2 cells with the learned potential PET-MAD, 64 runs (162 atoms): 1,805 to 4,701 s each on 4 vCPUs (AMD EPYC, Intel Xeon).", "r²SCAN relaxation, 128 runs (162 atoms): 118 to 1,779 s each on 16 vCPUs (AMD EPYC, Intel Xeon).", "HSE06 single point, 4 runs (162 atoms): 430 to 992 s each on 16 vCPUs (AMD EPYC, Intel Xeon)."]}